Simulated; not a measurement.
{"formula": "V2W2Mo5", "space_group": "P-1", "property": "plasma frequency and Fermi velocity", "method": {"name": "r²SCAN", "program": "The DFT code and BoltzTraP2 26.3.1", "known_error": "In our tests on 28 metals, its plasma frequencies missed the measured ones by 13% in the median and were mostly too high, most of all in the magnets Fe and FeSn, at 1.7 and 2.6 times the measured."}, "notes": ["BoltzTraP2 interpolated the bands from 6302 irreducible k-points. The sums over the Fermi surface are at 300 K, without spin–orbit coupling. The plasma frequency is Drude's, unscreened. All electrons are taken to have one mean free path λ, which isn't calculated. Correlations that make electrons heavier are left out."], "values": {"plasma_frequency_eV": 6.64, "rms_fermi_velocity_1e5_m_per_s": 7.38, "resistivity_times_mean_free_path_1e-16_ohm_m2": 8.71, "lowest_plasma_frequency_eV": 6.31, "highest_plasma_frequency_eV": 7.04, "resistivity_times_mean_free_path_along_best_axis_1e-16_ohm_m2": 7.72, "resistivity_times_mean_free_path_along_worst_axis_1e-16_ohm_m2": 9.69}, "structure": {"cell": {"a": 2.716, "b": 6.764, "c": 7.637, "alpha": 100.83, "beta": 90.18, "gamma": 97.67}, "sites": [["V", "2i", 0.3274, 0.9997, 0.6645], ["W", "2i", 0.2239, 0.6691, 0.1132], ["Mo", "1a", 0, 0, 0], ["Mo", "2i", 0.1098, 0.3265, 0.5541], ["Mo", "2i", 0.4439, 0.3308, 0.2241]], "relaxed_in": "r²SCAN", "starting_structure": "a calculated one from the Alexandria database"}, "ground_state": {"method": "r²SCAN", "program": "dft", "energy_above_hull_meV_per_atom": 30, "magnetic_order": "none"}, "notes_on_the_results": {"notes": ["The plasma frequency is 7.04 eV along a, 6.55 at 5° from the normal to the ab plane and 6.31 at 10° from b, with a root mean square of 6.64. On their own k-mesh, these sums have 0.47 states per eV and atom at the Fermi level.", "The resistivity times λ is 7.72 × 10⁻¹⁶ Ω m² at 4° from a, 8.96 at 4° from the normal to the ab plane and 9.69 at 8° from b, with a harmonic mean of 8.71."]}, "run_times": {"this_property": ["r²SCAN single point with band energies, 12 runs (9 atoms, 336 k-points): from 14 s (bands at 272 k-points) to 28 s (bands at 1,261 k-points) on 16 vCPUs (AMD EPYC), summing to 4.5 min.", "BoltzTraP2, band interpolation and Boltzmann transport, 3 runs (9 atoms, 10 bands): from 18 s (272 irreducible k-points) to 41 s (2,164 irreducible k-points) on 4 vCPUs (Intel Xeon), summing to 82 s.", "BoltzTraP2, band interpolation and Boltzmann transport (9 atoms, 10 bands, 6,302 irreducible k-points): 79 s on 32 vCPUs (AMD EPYC).", "Together these used 2.0 vCPU-hours."]}}